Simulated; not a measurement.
{"formula": "BaLaCoTaO6", "space_group": "Cm", "property": "altermagnetism and spin splitting", "method": {"name": "r²SCAN+U (U = 2.3 eV on Co)", "program": "dft", "known_error": "Its classing of a given order agreed with a second analysis for all 137 antiferromagnets in our tests, so it is as sure as the calculated order and structure."}, "notes": ["The values leave out spin–orbit coupling.", "The remaining notes are on the crystal's structure and ground state.", "In our tests on oxides, the gap in r²SCAN with a U missed measured ones by 0.5 eV on average, and was about as often too wide as too narrow.", "r²SCAN+U can choose the wrong magnetic order, or give one to a crystal that really has none."], "structure": {"cell": {"a": 9.898, "b": 5.73, "c": 5.745, "beta": 125.54}, "sites": [["Ba", "2a", 0, 0, 0], ["La", "2a", 0.497, 0, 0.513], ["Co", "2a", 0.7491, 0, 0.2506], ["Ta", "2a", 0.2483, 0, 0.7487], ["O", "2a", 0.0082, 0, 0.4622], ["O", "2a", 0.4906, 0, 0.083], ["O", "4b", 0.214, 0.2571, 0.9405], ["O", "4b", 0.2894, 0.2292, 0.5338]], "relaxed_in": "r²SCAN+U (U = 2.3 eV on Co)", "starting_structure": "a calculated one from the Alexandria database"}, "values": {"is_altermagnet": false, "largest_spin_moment_within_a_sphere_μB": 2.63}, "ground_state": {"method": "r²SCAN+U", "program": "dft", "energy_above_hull_meV_per_atom": 30, "magnetic_order": "antiferromagnetic"}, "notes_on_the_results": {"notes": ["In the calculated order, spins are opposed in 2/5 of the Co–Co pairs at 5.72 Å and in all at 5.75 Å. The real crystal's pattern can be another.", "It isn't an altermagnet, since a translation takes one spin's atoms to the other's, which makes the two spins' bands the same at every k-point. None of the orders that were searched is one."]}}